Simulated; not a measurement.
{"formula": "Mn2NbO3(PO4)", "space_group": "Cm", "property": "phonon spectrum", "method": {"name": "harmonic phonons by finite displacements in r²SCAN+U", "program": "The DFT code for the forces and phonopy 4.13 for the dynamical matrices, with our own scripts for the force constants, their interpolation and the sums", "known_error": "In our tests of r²SCAN on magnetic insulators, mostly with a U, the highest optical frequency at Γ, without any longitudinal shift, was typically 1% from the measured one and at worst 35% (17 crystals), and the entropy, which lacks the spins' part, up to 22% too low (4). Those tests had phonopy's usual interpolation, and not this one, which hasn't been tested against measurement. It's least sure for the softest sound waves, which it can make too stiff or too soft, and so for the displacements, above all in layers, chains or molecules."}, "notes": ["The force constants are from frozen waves at 6 distinct wavevectors, on a superlattice that is at least 10 Å across. One further wave was calculated apart, and the interpolation doesn't use it.", "The LO–TO splitting is from Born charges and ε∞ found by perturbation theory with PBEsol+U, on the crystal as relaxed in PBEsol+U, with a U of 3.9 eV on Mn, so the longitudinal modes and the highest frequency are less sure than the rest.", "The optical frequencies at Γ are without the shift of the longitudinal modes.", "The sums over the modes are given whether or not the crystal survives to each temperature, and leave out anharmonicity, thermal expansion and the spins' part.", "An instability between the calculated wavevectors could be missed, as could a weak one to a uniform strain.", "The Debye temperature is that of a Debye spectrum with the same mean frequency, and can lie far from the usual one, which rests on the sound waves.", "Wavevectors q are in the reciprocal axes of the conventional cell. After ≡ comes the shortest equivalent one.", "The remaining notes are on the crystal's structure and ground state.", "In our tests on oxides of divalent Mn or Ni, the gap in r²SCAN with a U was mostly too narrow, by up to 1.8 eV.", "r²SCAN+U can choose the wrong magnetic order, or give one to a crystal that really has none."], "structure": {"cell": {"a": 6.532, "b": 8.741, "c": 5.048, "beta": 102.16}, "sites": [["Mn", "4b", 0, 0.1947, 0], ["Nb", "2a", 0.2504, 0, 0.5853], ["P", "2a", 0.7302, 0, 0.3962], ["O", "2a", 0.1207, 0, 0.2209], ["O", "2a", 0.5364, 0, 0.529], ["O", "2a", 0.9209, 0, 0.6405], ["O", "4b", 0.2277, 0.3548, 0.2252], ["O", "4b", 0.2596, 0.1767, 0.7864]], "relaxed_in": "r²SCAN+U (U = 1.7 eV on Mn)", "starting_structure": "a calculated one from the Open Quantum Materials Database"}, "values": {"has_imaginary_modes": false, "highest_frequency_cm-1": 1112, "optical_frequencies_at_gamma_cm-1": [101, 117, 134, 141, 166, 180, 189, 194, 212, 231, 259, 265, 294, 307, 368, 370, 379, 401, 425, 471, 537, 548, 621, 712, 735, 793, 935, 1000, 1034, 1043], "highest_longitudinal_frequency_at_gamma_cm-1": 1112, "frequencies_at_zone_boundary_cm-1": {"q = (1/2, 1/2, 1/2)": [63, 101, 103, 120, 123, 141, 151, 159, 171, 198, 208, 223, 230, 252, 269, 286, 328, 356, 383, 399, 413, 424, 457, 537, 554, 627, 742, 764, 791, 962, 1023, 1049, 1059], "q = (1/2, 1/2, 0)": [66, 74, 104, 119, 125, 130, 146, 165, 176, 189, 203, 222, 240, 252, 284, 296, 321, 361, 371, 395, 424, 427, 458, 540, 553, 625, 717, 771, 802, 966, 1006, 1043, 1095], "q = (1, 0, 1/2) ≡ (0, 1, 1/2)": [69, 88, 91, 106, 109, 137, 144, 146, 174, 174, 189, 218, 232, 279, 279, 281, 296, 374, 377, 405, 417, 420, 435, 538, 555, 635, 737, 770, 796, 935, 1002, 1045, 1069], "q = (0, 0, 1/2)": [74, 91, 93, 109, 123, 140, 152, 166, 174, 205, 212, 216, 232, 241, 246, 279, 310, 360, 384, 399, 424, 425, 448, 531, 553, 627, 735, 768, 823, 932, 1009, 1041, 1088], "q = (1, 0, 0) ≡ (0, 1, 0)": [89, 99, 106, 120, 125, 137, 153, 170, 174, 186, 215, 222, 225, 260, 269, 275, 306, 353, 372, 400, 407, 426, 446, 543, 550, 628, 726, 771, 810, 936, 1003, 1042, 1083]}, "dispersion_cm-1": {"(ζ, 0, 0)": {"ζ = 0": [0, 0, 0, 101, 117, 135, 141, 168, 180, 189, 194, 213, 231, 263, 278, 294, 343, 368, 378, 401, 421, 453, 471, 537, 550, 628, 730, 735, 802, 971, 1020, 1043, 1088], "ζ = 1/2*": [71, 86, 101, 111, 128, 132, 142, 163, 175, 189, 194, 218, 236, 269, 282, 295, 328, 360, 366, 402, 423, 431, 456, 542, 550, 630, 724, 752, 805, 966, 1006, 1063, 1079], "ζ = 1": [89, 99, 106, 120, 125, 137, 153, 170, 174, 186, 215, 222, 225, 260, 269, 275, 306, 353, 372, 400, 407, 426, 446, 543, 550, 628, 726, 771, 810, 936, 1003, 1042, 1083]}, "(0, ζ, 0)": {"ζ = 0": [0, 0, 0, 104, 118, 134, 156, 166, 183, 189, 195, 211, 258, 259, 265, 296, 307, 369, 370, 379, 407, 425, 472, 543, 548, 621, 712, 793, 814, 935, 1000, 1034, 1098], "ζ = 1/2*": [56, 69, 89, 121, 123, 139, 153, 160, 173, 186, 203, 224, 239, 256, 266, 294, 301, 364, 371, 384, 406, 428, 460, 541, 551, 626, 718, 782, 813, 936, 1001, 1037, 1092], "ζ = 1": [89, 99, 106, 120, 125, 137, 153, 170, 174, 186, 215, 222, 225, 260, 269, 275, 306, 353, 372, 400, 407, 426, 446, 543, 550, 628, 726, 771, 810, 936, 1003, 1042, 1083]}, "(0, 0, ζ)": {"ζ = 0": [0, 0, 0, 101, 117, 134, 141, 180, 181, 190, 194, 231, 247, 265, 268, 294, 321, 368, 371, 379, 401, 425, 471, 537, 549, 622, 735, 766, 829, 936, 1007, 1043, 1085], "ζ = 1/4*": [55, 56, 95, 105, 112, 129, 138, 179, 180, 194, 202, 228, 237, 252, 272, 276, 318, 363, 383, 384, 411, 425, 463, 534, 551, 624, 735, 767, 827, 934, 1008, 1042, 1086], "ζ = 1/2": [74, 91, 93, 109, 123, 140, 152, 166, 174, 205, 212, 216, 232, 241, 246, 279, 310, 360, 384, 399, 424, 425, 448, 531, 553, 627, 735, 768, 823, 932, 1009, 1041, 1088]}}, "density_of_states": {"bin_width_cm-1": 100, "percent_of_modes": [7, 24, 17, 11, 10, 6, 3, 7, 2, 3, 9, 0]}, "mean_frequency_cm-1": 413, "mean_frequency_by_element_cm-1": {"Mn": 180, "Nb": 277, "P": 633, "O": 467}, "debye_temperature_of_the_mean_frequency_K": 792, "widest_gap_cm-1": 102, "branch_groups": [{"branches": 17, "range_cm-1": [0, 346], "kinetic_energy_percent": {"O": 49, "Mn": 33, "Nb": 14}}, {"branches": 6, "range_cm-1": [353, 472], "kinetic_energy_percent": {"O": 87}}, {"branches": 2, "range_cm-1": [531, 556], "kinetic_energy_percent": {"O": 73, "P": 25}}, {"branches": 1, "range_cm-1": [621, 635], "kinetic_energy_percent": {"O": 61, "P": 35}}, {"branches": 3, "range_cm-1": [712, 830], "kinetic_energy_percent": {"O": 85, "Nb": 13}}, {"branches": 1, "range_cm-1": [932, 971], "kinetic_energy_percent": {"O": 77, "P": 22}}, {"branches": 3, "range_cm-1": [1000, 1112], "kinetic_energy_percent": {"O": 69, "P": 30}}], "zero_point_energy_meV_per_atom": 76.8, "vibrational_free_energy_meV_per_atom": {"50 K": 77, "100 K": 75, "200 K": 66, "298 K": 49, "600 K": -35, "1000 K": -201}, "vibrational_entropy_J_per_K_mol_atoms": {"50 K": 1.3, "100 K": 5.1, "200 K": 12.9, "298 K": 19.3, "600 K": 33.6, "1000 K": 45.4}, "isochoric_heat_capacity_J_per_K_mol_atoms": {"50 K": 3.1, "100 K": 8.1, "200 K": 14.4, "298 K": 17.9, "600 K": 22.4, "1000 K": 23.9}, "isochoric_specific_heat_at_298_K_J_per_g_K": 0.569, "mean_on_site_force_constant_N_per_m": {"Mn": 134, "Nb": 683, "P": 959, "O": 286}, "rms_displacement_along_one_axis_at_298_K_Å": {"Mn": 0.092, "Nb": 0.069, "P": 0.076, "O": 0.101}, "rms_displacement_along_one_axis_at_0_K_Å": {"Mn": 0.046, "Nb": 0.033, "P": 0.041, "O": 0.06}, "rms_displacement_by_axis_at_298_K_Å": {"Mn": {"a": 0.084, "b": 0.093, "c": 0.1}, "Nb": {"a": 0.065, "b": 0.077, "c": 0.066}, "P": {"a": 0.063, "b": 0.088, "c": 0.076}, "O": {"a": 0.09, "b": 0.109, "c": 0.1}}}, "ground_state": {"method": "r²SCAN+U", "program": "dft", "energy_above_hull_meV_per_atom": 31, "magnetic_order": "antiferromagnetic"}, "notes_on_the_results": {"notes": ["For the interpolation, each force constant, apart from the dipoles' part, which is summed by Ewald's method, is shared among its pair's periodic images, with weights that fall as the seventh power of their distance, and the shares are then adjusted to meet Born and Huang's conditions of rotational invariance and zero stress. That leaves the modes at the superlattice's own wavevectors as they were calculated.", "Calculated apart, the lowest mode is 38 cm⁻¹ at q = (0, 1/3, 1/6), where the interpolation gives 37.", "The zone's boundary is listed only where a wave doubles the cell. The softest mode there has 42% of its kinetic energy on O, 28% on Mn and 20% on Nb. O moves furthest.", "The forces are those of its calculated antiferromagnetic order at 0 K.", "The dispersion's lines are in the reciprocal axes of the conventional cell, and run from Γ up to the wave that doubles the primitive cell. A point with * is interpolated, which is least sure for the lowest branches, and can make a real mode imaginary, or an imaginary one real. At ζ = 0 the longitudinal modes have their shift for that direction."]}, "run_times": {"this_property": ["r²SCAN+U single point, 196 runs (spin-polarised): from 20 s (22 atoms, 64 k-points) to 3.0 min (66 atoms, 24 k-points) on 16 vCPUs (Intel Xeon), summing to 4.0 h.", "PBEsol+U single point (22 atoms, 36 k-points, spin-polarised): 40 s on 4 vCPUs (Intel Xeon).", "PBEsol+U single point (22 atoms, 147 k-points, spin-polarised): 26 s on 16 vCPUs (Intel Xeon).", "PBEsol+U relaxation (22 atoms, 36 k-points, spin-polarised, 6 steps): 19 s on 16 vCPUs (Intel Xeon).", "PBEsol+U single point with band energies, 3 runs (22 atoms, 147 k-points, spin-polarised): from 41 s (bands at 44 k-points) to 66 s (bands at 80 k-points) on 16 vCPUs (Intel Xeon), summing to 2.5 min.", "PBEsol+U DFPT permittivity and Born charges with their ground state (22 atoms, 36 k-points, further k-points of its own for the field's response, spin-polarised): 91 s on 16 vCPUs (Intel Xeon).", "phonopy, phonon spectrum and thermal properties from given force constants (11 atoms): 3 s on 4 vCPUs (AMD EPYC).", "phonopy, phonon spectrum and thermal properties from given force constants (11 atoms): 14 s on 1 vCPU (Intel Xeon).", "phonopy, phonon density of states from given force constants (11 atoms): 5 s on 1 vCPU (Intel Xeon).", "phonopy, phonon dispersion from given force constants (11 atoms): 1 s on 1 vCPU (Intel Xeon).", "Together these used 66 vCPU-hours."]}}